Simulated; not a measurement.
{"formula": "La2PdCuGe2", "space_group": "P-6m2", "property": "electric field gradients and quadrupole couplings", "method": {"name": "r²SCAN", "program": "our DFT code", "known_error": "In our tests on 74 crystals, 83 quadrupole couplings of various elements lay typically 10% from the measured ones, and within 25% four times in five, though small ones can be far off."}, "notes": ["The gradients are for atoms at rest. Vzz is the tensor's principal value of largest size. A coupling is the size of eQVzz/h, for the isotope's tabulated quadrupole moment Q (Stone, IAEA, INDC(NDS)-0833, 2021). A site's number counts its element's sites in the structure's order.", "The gradient at Pd is what is left of large parts that cancel. In our repeats of gradients over 0.3 × 10²¹ V/m² that passed our other checks, our DFT code's and VASP's sizes differed by over a quarter at 3 of 36 sites of Pd and 12 of 55 of Pt."], "caution": "Some of these results are doubtful; see the notes after them.", "values": {"sites": {"La": {"Vzz_1e21_V_per_m2": -4.09, "asymmetry": 0.0, "isotope": "139La", "quadrupole_coupling_size_MHz": 20.4, "highest_NQR_line_MHz": 4.37}, "Pd": {"Vzz_1e21_V_per_m2": 11.9, "asymmetry": 0.0, "isotope": "105Pd", "quadrupole_coupling_size_MHz": 190, "highest_NQR_line_MHz": 57.0}, "Cu": {"Vzz_1e21_V_per_m2": 6.56, "asymmetry": 0.0, "Vzz_axis": "along c", "isotope": "63Cu", "quadrupole_coupling_size_MHz": 34.9, "highest_NQR_line_MHz": 17.5}, "Ge1": {"Vzz_1e21_V_per_m2": -4.74, "asymmetry": 0.0, "isotope": "73Ge", "quadrupole_coupling_size_MHz": 22.5, "highest_NQR_line_MHz": 3.74}, "Ge2": {"Vzz_1e21_V_per_m2": -2.94, "asymmetry": 0.0, "isotope": "73Ge", "quadrupole_coupling_size_MHz": 14.0, "highest_NQR_line_MHz": 2.33}}}, "structure": {"cell": {"a": 4.314, "c": 8.449}, "sites": [["La", "2g", 0, 0, 0.2486], ["Pd", "1c", "1/3", "2/3", 0], ["Cu", "1f", "2/3", "1/3", 0.5], ["Ge", "1d", "1/3", "2/3", 0.5], ["Ge", "1e", "2/3", "1/3", 0]], "relaxed_in": "r²SCAN", "starting_structure": "a calculated one from the Open Quantum Materials Database"}, "ground_state": {"method": "r²SCAN", "program": "our DFT code", "energy_above_hull_meV_per_atom": 12, "magnetic_order": "none"}, "notes_on_the_results": {"notes": ["By Löwdin's projections, Cu's d orbitals hold 9.70 electrons, and dxy + dx²−y² − (dxz + dyz)/2 − dz² is −0.05, with z along the axis of Vzz. These counts move charge from anions to cations, so they compare only between sites with like neighbours, and to about 0.03 electron. A positive imbalance makes Vzz more positive, but uneven p orbitals, which aren't counted, often outweigh it.", "At La, Pd, Ge1 and Ge2, a coarser mesh of k-points may change the gradient by up to a quarter, or by 0.04 × 10²¹ V/m² where it is small."]}, "run_times": {"this_property": ["Our DFT code, r²SCAN single point with electric field gradients (6 atoms, 3,610 k-points): 21 s on 16 vCPUs (AMD EPYC).", "Our DFT code, r²SCAN single point with electric field gradients (6 atoms, 1,800 k-points): 36 s on 4 vCPUs (AMD EPYC).", "Our DFT code, r²SCAN single point (6 atoms, 864 k-points): 32 s on 4 vCPUs (AMD EPYC).", "Together these used 10 vCPU-minutes."]}}